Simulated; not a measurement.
{"formula": "Ni2FeGeO6", "space_group": "P1", "property": "surface energy and band edges", "of": {"face": "(0 1 0)", "terminations": ["O, with O at 0.14 Å and 2 Ni at 0.49 Å beneath it as cut", "2 O, with FeGe at 0.33 Å beneath it as cut"]}, "method": {"name": "r²SCAN+U (U = 2.4 eV on Ni and 2.5 eV on Fe) on a slab", "program": "dft"}, "notes": ["The cut breaks 7.7 Ni–O (1.99 to 2.05 Å), 3.9 Fe–O (1.95 Å) and 3.9 Ge–O (1.88 Å) bonds per nm², for the two new faces together.", "The slab's two sides differ, so its energy and stress are their means, and any pair of numbers is in the order of the terminations.", "With a U, the d or f electrons at a face may have several states, and no other was sought.", "The slab is bare and stoichiometric. A learned potential (PET-OMat) chose its cut.", "The remaining notes are on the crystal's structure and ground state.", "In our tests on oxides, the gap in r²SCAN with a U missed measured ones by 0.5 eV on average, and was about as often too wide as too narrow.", "r²SCAN+U can choose the wrong magnetic order, or give one to a crystal that really has none."], "caution": "Some of these results are doubtful; see the notes after them.", "structure": {"cell": {"a": 4.903, "b": 4.94, "c": 5.297, "alpha": 62.76, "beta": 89.77, "gamma": 61.31}, "sites": [["Ni", "1a", 0, 0, 0], ["Ni", "1a", 0.4908, 0.0209, 0.4693], ["Fe", "1a", 0.2074, 0.5914, 0.6063], ["Ge", "1a", 0.6923, 0.6103, 0.0765], ["O", "1a", 0.0664, 0.1421, 0.2629], ["O", "1a", 0.2937, 0.1032, 0.7978], ["O", "1a", 0.4214, 0.5109, 0.2845], ["O", "1a", 0.5954, 0.512, 0.7916], ["O", "1a", 0.798, 0.797, 0.2692], ["O", "1a", 0.9008, 0.8094, 0.7978]], "relaxed_in": "r²SCAN+U (U = 2.4 eV on Ni and 2.5 eV on Fe)", "starting_structure": "a calculated one from the Alexandria database", "slab": {"atoms": 60, "thickness_A": 22.2, "surface_cell": {"a": 4.9, "b": 5.3, "gamma": 89.8}}}, "values": {"mean_surface_energy_J_per_m2": null, "ionisation_energy_eV": null, "electron_affinity_eV": null}, "ground_state": {"method": "r²SCAN+U", "program": "dft", "energy_above_hull_meV_per_atom": 69, "magnetic_order": "antiferromagnetic"}, "notes_on_the_results": {"notes": ["As cut, the slab has an electric field inside, from a polar cut or from charge that passes between its sides, and it wasn't relaxed. Another termination of this face needn't have one. Such a field tilts a slab's levels, and makes its energy depend on its thickness. So its figures are unreliable, and none is given as a value."], "on_the_method": {"known_error": "None applies, since it gives no value."}}, "run_times": {"this_property": ["The learned potential PET-OMat, first guess at the structure, which DFT may not use (20 atoms): 13 s on 4 vCPUs (AMD EPYC).", "The learned potential PET-OMat, screening and relaxations of candidate slabs, 6 runs: from 46 s (at most 96 atoms, 1 face) to 3.4 min (at most 196 atoms, 5 faces) on 16 vCPUs, summing to 12 min.", "r²SCAN+U single point, 32 runs (spin-polarised): from 29 s (20 atoms, 180 k-points) to 45 min (100 atoms, 77 k-points, cell with vacuum) on 16 vCPUs, summing to 6.9 h.", "r²SCAN+U single point (100 atoms, 77 k-points, spin-polarised, cell with vacuum): 27 min on 32 vCPUs (Intel Xeon).", "r²SCAN+U relaxation in a fixed cell, 12 runs (spin-polarised): from 2.2 min (20 atoms, 162 k-points, 6 steps) to 42 min (100 atoms, 35 k-points, cell with vacuum, 11 steps) on 16 vCPUs, summing to 2.3 h.", "r²SCAN+U single point with band energies, 4 runs (spin-polarised): from 15 s (20 atoms, 96 k-points, bands at 1 k-point) to 30 min (100 atoms, 77 k-points, bands at 29 k-points, cell with vacuum) on 16 vCPUs, summing to 57 min.", "HSE06 single point with band energies (20 atoms, 40 k-points, bands at 3 k-points, spin-polarised): 57 s on 16 vCPUs (AMD EPYC).", "HSE06 single point, unfinished, 2 runs (60 atoms, 12 k-points, spin-polarised, cell with vacuum): 15 to 20 h each on 16 vCPUs (Intel Xeon).", "HSE06 single point, unfinished (60 atoms, 15 k-points, spin-polarised, cell with vacuum): 15 h on 32 vCPUs (Intel Xeon).", "Together these used 1221 vCPU-hours.", "These runs were for 7 cuts of its faces together."]}}